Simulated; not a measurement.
{"formula": "CaEu2I6", "space_group": "P-31m", "property": "magnetic ground state among collinear orders", "method": {"name": "r²SCAN+rVV10", "program": "dft", "known_error": "On compounds whose moments are Eu's in our tests, it told rightly whether a magnet has a net moment or is an antiferromagnet in 40 of 65, gave a net moment to 25 of the 51 antiferromagnets, and gave moments to all 6 that have no magnetic order. Its competing phases and elements may have used any of our builds. Put on one zero, their energies agreed within 0.13 meV per atom in nine of ten, but about one magnetic run in fifty ended in another state."}, "notes": ["The moments are spins alone, and a site's is that within a sphere whose radius is about 0.4 of its atom's shortest bond.", "The values with spin–orbit coupling rest on a further run, with no atom moved and the spins started along c. All the others leave it out.", "r²SCAN can make the volume of a compound of divalent Eu 5% too small.", "r²SCAN puts europium's filled 4f states too high, so the real gap may be much wider than r²SCAN's.", "With spin–orbit coupling a gap in r²SCAN+rVV10 is usually too narrow, so it needn't be nearer the real one than the gap without."], "caution": "Some of these results are doubtful; see the notes after them.", "values": {"magnetic_order": "ferromagnetic", "kind_of_order_is_decided_in_this_method": false, "net_moment_μB_per_formula_unit": 14.0, "magnetisation_T": 0.42, "site_moments_μB": {"Eu": 6.93}, "with_spin_orbit": {"sizes_of_spin_moments_μB": {"Eu": 6.91}, "net_spin_moment_μB_per_formula_unit": 13.96}, "without_it_on_the_same_k_points": {"sizes_of_spin_moments_μB": {"Eu": 6.93}, "net_spin_moment_μB_per_formula_unit": 14.0}, "list_of_orders": [{"order": "spins opposed in none of the Eu–Eu pairs at 4.58 Å and all at 7.06 Å", "energy_meV_per_magnetic_atom": -0.1}, {"order": "parallel spins", "energy_meV_per_magnetic_atom": 0}, {"order": "spins opposed in 1/3 of the Eu–Eu pairs at 4.58 Å and none at 7.06 Å", "energy_meV_per_magnetic_atom": 1.3}, {"order": "spins opposed in 1/3 of the Eu–Eu pairs at 4.58 Å and all at 7.06 Å", "energy_meV_per_magnetic_atom": 1.4}, {"order": "spins opposed in all of the Eu–Eu pairs at 4.58 Å and all at 7.06 Å", "energy_meV_per_magnetic_atom": 4.1}]}, "structure": {"cell": {"a": 7.933, "c": 7.059}, "sites": [["Ca", "1a", 0, 0, 0], ["Eu", "2d", "1/3", "2/3", 0.5], ["I", "6k", 0.3327, 0, 0.2398]], "relaxed_in": "r²SCAN+rVV10", "starting_structure": "a calculated one from the Alexandria database"}, "ground_state": {"method": "r²SCAN+rVV10", "program": "dft", "energy_above_hull_meV_per_atom": 45}, "notes_on_the_results": {"notes": ["By their coarse meshes of k-points, the list's energies can be several meV off.", "Another structure of this formula, one built by analogy in space group P2_1/c, lies 31 meV per atom below the crystal.", "The magnetic order is undecided, since the lowest states are too close to rank with confidence. One of them has opposed spins and no net moment, and the values are for another.", "This is the lowest state found from eight collinear starts. The list's distances and energies, per Eu, are from rougher runs with fewer k-points, on the structure relaxed from parallel spins. With the full k-points, and relaxed only where that promised a gain, the best other state lies within 0.1 meV per Eu of it. The gap depends on the order: in r²SCAN+rVV10 and on the same k-points, another state, with opposed spins and no net moment, has a gap that is 0.11 eV wider. In the rougher runs, an opposed order at +2.8 meV per Eu has a gap in r²SCAN+rVV10 that is 0.16 eV wider than parallel spins'. The list leaves out further states, from +2.8 up."]}}